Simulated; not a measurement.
{"formula": "Hf4C2PS", "space_group": "P-6m2", "property": "plasma frequency and Fermi velocity", "method": {"name": "r²SCAN", "program": "The DFT code and BoltzTraP2 26.3.1", "known_error": "In our tests on 28 metals, its plasma frequencies missed the measured ones by 13% in the median and were mostly too high, most of all in the magnets Fe and FeSn, at 1.7 and 2.6 times the measured."}, "notes": ["BoltzTraP2 interpolated the bands from 160 irreducible k-points. The sums over the Fermi surface are at 300 K, without spin–orbit coupling. The plasma frequency is Drude's, unscreened. All electrons are taken to have one mean free path λ, which isn't calculated. Correlations that make electrons heavier are left out."], "structure": {"cell": {"a": 3.398, "c": 12.011}, "sites": [["Hf", "2g", 0, 0, 0.3498], ["Hf", "2h", "1/3", "2/3", 0.146], ["C", "2i", "2/3", "1/3", 0.2513], ["P", "1a", 0, 0, 0], ["S", "1d", "1/3", "2/3", 0.5]], "relaxed_in": "r²SCAN", "starting_structure": "a calculated one from the Open Quantum Materials Database"}, "values": {"plasma_frequency_eV": 3.97, "rms_fermi_velocity_1e5_m_per_s": 5.25, "resistivity_times_mean_free_path_1e-16_ohm_m2": 17.4, "lowest_plasma_frequency_eV": 2.39, "highest_plasma_frequency_eV": 4.55, "resistivity_times_mean_free_path_along_best_axis_1e-16_ohm_m2": 13.7, "resistivity_times_mean_free_path_along_worst_axis_1e-16_ohm_m2": 38.4}, "ground_state": {"method": "r²SCAN", "program": "dft", "energy_above_hull_meV_per_atom": 22, "magnetic_order": "none"}, "notes_on_the_results": {"notes": ["The plasma frequency is 4.55 eV in the ab plane and 2.39 along c, with a root mean square of 3.97. On their own k-mesh, these sums have 0.33 states per eV and atom at the Fermi level.", "The resistivity times λ is 13.7 × 10⁻¹⁶ Ω m² in the ab plane and 38.4 along c, with a harmonic mean of 17.4."]}, "run_times": {"this_property": ["r²SCAN single point with band energies, 2 runs (8 atoms, 576 k-points): 22 s (bands at 72 k-points) and 31 s (bands at 160 k-points) on 4 vCPUs (AMD EPYC).", "r²SCAN single point with band energies (8 atoms, 576 k-points, bands at 320 k-points): 19 s on 16 vCPUs (AMD EPYC).", "BoltzTraP2, band interpolation and Boltzmann transport, 2 runs (8 atoms, 5 bands): 6 s (72 irreducible k-points) and 8 s (160 irreducible k-points) on 4 vCPUs (Intel Xeon).", "Together these used 9.5 vCPU-minutes."]}}